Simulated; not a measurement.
{"formula": "Y2PtZn5", "space_group": "Cmcm", "property": "electric field gradients and quadrupole couplings", "method": {"name": "r²SCAN", "program": "dft", "known_error": "These runs use's own PAW data, which differ from the ground state's."}, "notes": ["The gradients are for atoms at rest. Vzz is the tensor's principal value of largest size. A coupling is the size of eQVzz/h, for the isotope's tabulated quadrupole moment Q (Stone, IAEA, INDC(NDS)-0833, 2021). A site's number counts its element's sites in the structure's order.", "Spin–orbit coupling is left out, which can move the gradients at and beside Pt. In our tests it moved some heavy elements' by next to nothing, and Bi's in Bi₂Se₃ by over half.", "We haven't compared a gradient at Pt with measurement, so the known error doesn't cover it."], "caution": "Some of these results are doubtful; see the notes after them.", "values": {"sites": {"Y1": {"Vzz_1e21_V_per_m2": 4.41, "asymmetry": 0.4}, "Y2": {"Vzz_1e21_V_per_m2": -5.31, "asymmetry": 0.35}, "Pt": {"Vzz_1e21_V_per_m2": 30.2, "asymmetry": 0.07, "Vzz_axis": "along a"}, "Zn1": {"Vzz_1e21_V_per_m2": 4.97, "asymmetry": 0.8, "isotope": "67Zn", "quadrupole_coupling_size_MHz": 14.7, "highest_NQR_line_MHz": 4.01}, "Zn2": {"Vzz_1e21_V_per_m2": 4.42, "asymmetry": 0.44, "isotope": "67Zn", "quadrupole_coupling_size_MHz": 13.0, "highest_NQR_line_MHz": 3.78}, "Zn3": {"Vzz_1e21_V_per_m2": 4.28, "asymmetry": 0.34, "isotope": "67Zn", "quadrupole_coupling_size_MHz": 12.6, "highest_NQR_line_MHz": 3.71}}}, "structure": {"cell": {"a": 4.132, "b": 16.015, "c": 8.893}, "sites": [["Y", "4a", 0, 0, 0], ["Y", "4c", 0, 0.188, 0.25], ["Pt", "4c", 0, 0.5514, 0.25], ["Zn", "4c", 0, 0.3939, 0.25], ["Zn", "8f", 0, 0.1918, 0.6089], ["Zn", "8f", 0, 0.3505, 0.5199]], "relaxed_in": "r²SCAN", "starting_structure": "a calculated one from the Alexandria database"}, "ground_state": {"method": "r²SCAN", "program": "dft", "energy_above_hull_meV_per_atom": 42, "magnetic_order": "none"}, "notes_on_the_results": {"notes": ["By Löwdin's projections in the DFT code, Pt's d orbitals hold 9.17 electrons, and dxy + dx²−y² − (dxz + dyz)/2 − dz² is 0.00, with z along the axis of Vzz. These counts move charge from anions to cations, so they compare only between sites with like neighbours, and to about 0.03 electron. A positive imbalance makes Vzz more positive, but uneven p orbitals, which aren't counted, often outweigh it.", "The gradient at Pt is what is left of large parts that cancel.", "At Y1, Y2, Zn1, Zn2 and Zn3, a coarser mesh of k-points may change the gradient by up to a quarter, or by 0.04 × 10²¹ V/m² where it is small.", "Where the asymmetry is near 1, Vzz's sign and axis say little."]}, "run_times": {"this_property": ["r²SCAN single point with electric field gradients (16 atoms, 640 k-points): 92 s on 4 vCPUs (Intel Xeon).", "r²SCAN single point with electric field gradients on a coarser k-mesh as a check (16 atoms, 288 k-points): 78 s on 4 vCPUs (Intel Xeon).", "r²SCAN single point (16 atoms, 288 k-points): 24 s on 16 vCPUs (AMD EPYC).", "Together these used 18 vCPU-minutes."]}}